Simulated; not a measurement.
{"formula": "AgAuAl2O4", "space_group": "P-6m2", "property": "shifts of the vibrations at Γ with pressure", "method": {"name": "harmonic modes at Γ, from force constants by perturbation theory in r²SCAN, in cells with 2% less and more volume, with the shape and atoms relaxed", "program": "The DFT code, with our own scripts for the modes and their slopes", "known_error": "In our tests on 14 insulators without moments, half of 62 measured slopes, all under 10 cm⁻¹ per GPa, were met within 0.4, and nine in ten within 1.1."}, "notes": ["A Grüneisen parameter is −d ln ν/d ln V, and a slope is that times the frequency over the bulk modulus, both at zero pressure and 0 K.", "In our tests, two codes' Grüneisen parameters differed by up to 0.15 for lines above 170 cm⁻¹, and mostly by up to 0.4 for those from 90 to 150, and none under 90 was compared. For a line near 90 cm⁻¹ that pressure softens fast, they were −5.9 and −4.4.", "Polar modes are taken at their transverse frequencies.", "The values leave out spin–orbit coupling.", "The remaining notes are on the crystal's structure and ground state.", "r²SCAN puts Cu's and Ag's filled d levels too high, so such a compound's gap is typically 0.8 to 1.5 eV too narrow, and can close."], "values": {"highest_mode_slope_cm-1_per_GPa": 4.6, "highest_mode_gruneisen_parameter": 1.04, "least_gruneisen_parameter_of_modes_from_50_cm-1": -2.9, "modes": [{"frequency_cm-1": 58, "symmetry": "E′", "allowed_in": "Raman and infrared", "gruneisen_parameter": -0.9, "slope_cm-1_per_GPa": -0.3, "kinetic_energy_and_motion": "Ag 65%, Au 34%"}, {"frequency_cm-1": 59, "symmetry": "E″", "allowed_in": "Raman", "gruneisen_parameter": -2.9, "slope_cm-1_per_GPa": -0.9, "kinetic_energy_and_motion": "O 53%, Al 47%"}, {"frequency_cm-1": 110, "symmetry": "E′", "allowed_in": "Raman and infrared", "gruneisen_parameter": -0.7, "slope_cm-1_per_GPa": -0.4, "kinetic_energy_and_motion": "Al 37%, O 35%, Au 19%"}, {"frequency_cm-1": 173, "symmetry": "A2″", "allowed_in": "infrared", "gruneisen_parameter": 1.39, "slope_cm-1_per_GPa": 1.3, "kinetic_energy_and_motion": "Ag 52%, Au 43%"}, {"frequency_cm-1": 297, "symmetry": "A1′", "allowed_in": "Raman", "gruneisen_parameter": 1.73, "slope_cm-1_per_GPa": 2.8, "kinetic_energy_and_motion": "Al 56%, O 44%"}, {"frequency_cm-1": 365, "symmetry": "A2″", "allowed_in": "infrared", "gruneisen_parameter": 1.76, "slope_cm-1_per_GPa": 3.5, "kinetic_energy_and_motion": "Al 39%, O 31%, Ag 21%"}, {"frequency_cm-1": 414, "symmetry": "E″", "allowed_in": "Raman", "gruneisen_parameter": 1.21, "slope_cm-1_per_GPa": 2.8, "kinetic_energy_and_motion": "O 99%; stretches Al–O"}, {"frequency_cm-1": 424, "symmetry": "E′", "allowed_in": "Raman and infrared", "gruneisen_parameter": 1.18, "slope_cm-1_per_GPa": 2.8, "kinetic_energy_and_motion": "O 98%; stretches Al–O"}, {"frequency_cm-1": 479, "symmetry": "E″", "allowed_in": "Raman", "gruneisen_parameter": 1.93, "slope_cm-1_per_GPa": 5.1, "kinetic_energy_and_motion": "Al 52%, O 48%; stretches Al–O"}, {"frequency_cm-1": 486, "symmetry": "E′", "allowed_in": "Raman and infrared", "gruneisen_parameter": 1.86, "slope_cm-1_per_GPa": 5.0, "kinetic_energy_and_motion": "O 51%, Al 49%; stretches Al–O"}, {"frequency_cm-1": 642, "symmetry": "A2″", "allowed_in": "infrared", "gruneisen_parameter": 1.23, "slope_cm-1_per_GPa": 4.4, "kinetic_energy_and_motion": "O 53%, Al 47%; stretches Al–O"}, {"frequency_cm-1": 713, "symmetry": "A1′", "allowed_in": "Raman", "gruneisen_parameter": 1.19, "slope_cm-1_per_GPa": 4.7, "kinetic_energy_and_motion": "O 100%"}, {"frequency_cm-1": 743, "symmetry": "A2″", "allowed_in": "infrared", "gruneisen_parameter": 1.19, "slope_cm-1_per_GPa": 4.9, "kinetic_energy_and_motion": "O 97%"}, {"frequency_cm-1": 802, "symmetry": "A1′", "allowed_in": "Raman", "gruneisen_parameter": 1.04, "slope_cm-1_per_GPa": 4.6, "kinetic_energy_and_motion": "O 56%, Al 44%; stretches Al–O"}], "bulk_modulus_GPa": 181, "percent_change_of_axes_for_1_percent_of_volume": {"a": 0.39, "c": 0.23}}, "structure": {"cell": {"a": 2.89, "c": 12.245}, "sites": [["Ag", "1a", 0, 0, 0], ["Au", "1d", "1/3", "2/3", 0.5], ["Al", "2i", "2/3", "1/3", 0.2501], ["O", "2g", 0, 0, 0.1723], ["O", "2h", "1/3", "2/3", 0.3273]], "relaxed_in": "r²SCAN", "starting_structure": "a calculated one from the Open Quantum Materials Database"}, "ground_state": {"method": "r²SCAN", "program": "dft", "energy_above_hull_meV_per_atom": 11, "magnetic_order": "none"}, "notes_on_the_results": {"notes": ["A separate calculation of its harmonic spectrum, by frozen waves, found no imaginary mode at its own wavevectors."]}, "run_times": {"this_property": ["r²SCAN relaxation in a fixed cell, 5 runs (8 atoms, 507 k-points): from 12 s (2 steps) to 25 s (4 steps) on 4 vCPUs (AMD EPYC), summing to 83 s.", "r²SCAN DFPT Γ-point phonons with their ground state, 3 runs (8 atoms, 243 k-points): 22 to 27 s each on 16 vCPUs (Intel Xeon), summing to 74 s.", "Together these used 25 vCPU-minutes."]}}